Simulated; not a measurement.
{"material": "amorphous SiO₂/largely crystalline HfO₂ with an oxide layer of 50% Nd and 50% U, at 3.6×10¹⁴ cations/cm²", "family": "thinner and thicker dipole layers between amorphous silica and largely crystalline hafnia", "design": {"dopant": "U", "codopant": "Nd", "share": 50, "cations": 4}, "added_cations_1e14_per_cm2": {"Nd": 1.81, "U": 1.81}, "method": "Learned potentials made this structure. NEP89 quenched the two films, and PET-MAD relaxed them, and then, with every mass set to 25 u, melted the middle of the stack at 5000 K, held it at 3200 K for 4.5 ps, cooled it to 1400 K in 9 ps and then to 100 K, and relaxed it. r²SCAN in our DFT code at 500 eV (PAW, Γ point, dipole correction) then relaxed it for up to 12 steps, towards 0.12 eV/Å. Atoms tagged 0 stayed where the potentials put them, and those tagged 2 moved as one body. The undoped stacks' and crystalline oxides' values were calculated beforehand in our DFT code, with the same PAW files. A threshold shift is the vacuum step of a blank, which is the same stack with a layer of HfO₂, less this stack's. The learned potential is poor for open 4f shells, so it melted La in place of Nd, and only the DFT relaxation tells the two apart. There Nd is trivalent, with its 4f electrons held in the core, so their levels are left out of the gap. The blank's layer has as many cations as this one. What HSE06 adds to the blank is taken from a blank with eight. No cell was tested for whether bonds still join the silica to the hafnia.", "check_against_measurements": "At this dose the method failed its check. With La, Al and Y, mean shifts from the blank were 0.165 V off, where predicting no shift gives 0.166, though the three came out in the measured order. From the stack with no layer, which wasn't the check's zero, they were 0.05 V off. The measured values were interpolated or scaled from other doses, and the other elements and quantities are unchecked at this one. No measured shift was compared for Nd. No measured shift was compared for U.", "limits": "There is no silicon channel, gate metal or fixed charge, and the layer was put at the interface by hand. The potentials have no explicit long-range electrostatics. PET-MAD's energies favour large dipoles more than r²SCAN's do, so it probably exaggerates differences between layers. The slab's free faces can set its gap. The melt's height is fixed by an assumed volume for each oxide, which the added thickness mostly repeats.", "note": "This is one small glass. Its step scatters from glass to glass by 0.6 to 1.2 V, depending on the layer, so only the mean of many is a prediction. A state's shares are as our DFT code divides it among the atoms, and another division would give other shares.", "caution": "Some of these results are doubtful; see the notes after them.", "zero_of_the_shifts": "The blank only adds HfO₂ to HfO₂, which should shift nothing, yet its vacuum step lies 0.21 ± 0.05 V from that of the stack with no layer, for an unknown cause. So the zero of these shifts is unsure by about that much, and those from the blank were mostly more negative than the measured ones.", "threshold_shift_of_all_cells_V": {"mean": -0.228, "standard_error": 0.063, "cells": 125, "mean_from_the_stack_with_no_layer": -0.016}, "r2SCAN": {"vacuum_step_hafnia_less_silica_eV": -1.798, "slab_gap_eV": 2.034, "highest_filled_state_shares": {"O": 0.93, "Si": 0.01, "Hf": 0.02, "Nd": 0.02, "U": 0.02}, "lowest_empty_state_shares": {"O": 0.11, "Si": 0.0, "Hf": 0.01, "Nd": 0.0, "U": 0.88}, "threshold_shift_V": -0.044, "largest_force_left_eV_per_angstrom": 0.087, "dopants": {"Nd": {"effective_coordination_number": 4.99, "oxygen_bond_angstrom": 2.397, "share_of_its_oxygens_on_Si": 0.27, "share_of_its_oxygens_on_Hf": 0.82}, "U": {"effective_coordination_number": 4.49, "oxygen_bond_angstrom": 2.018, "share_of_its_oxygens_on_Si": 0.42, "share_of_its_oxygens_on_Hf": 0.42}}, "Si_O_Si_bridges": 43, "oxygens_on_one_Si": 10, "O_O_bonds": 0}, "structure_from_the_learned_potentials": {"cell_angstrom": [10.5, 10.5, 29.0], "elements": "O Si O Si O O O Si Si Si Si O O O O O O O Si O O O O O O O O Si Si O O O Si Si Si Si O O O O O Si O Si Si O O Si O O O Si Si Si O O Si O O O O O O O O O O Si Si O O Si O O O Hf Hf O O O O Hf Hf O O Hf O O O Hf Hf O Hf O O O O O O Hf Hf Hf O Hf Hf O O O O O O O O O Hf Hf Hf O O O O Hf Hf O O O Hf O O Hf O Hf Hf O Hf O O O O Hf O O O O Nd U U O O O O O Nd O O O O", "tags": "0001110010001000011100110010001011000011000011100001111111001111101111101221112211222212211111211122221112111111111222212222221111212121221222221111111111111", "positions_angstrom": [[5.39, 8.342, 6.124], [2.246, 3.444, 6.208], [2.34, 6.485, 8.192], [8.42, 5.708, 15.261], [9.082, 5.181, 10.943], [6.186, 9.373, 13.152], [1.194, 2.421, 5.49], [0.856, 8.887, 6.706], [7.837, 4.343, 10.377], [4.861, 2.137, 6.822], [2.404, 6.354, 6.563], [0.125, 1.775, 7.815], [9.535, 9.686, 10.755], [1.341, 10.381, 6.269], [5.27, 7.155, 8.44], [6.27, 3.005, 6.834], [5.158, 4.375, 8.683], [3.211, 3.766, 10.236], [1.753, 1.234, 11.555], [5.719, 6.754, 12.87], [3.773, 2.955, 5.915], [7.704, 4.504, 8.718], [8.398, 0.227, 14.061], [8.881, 8.052, 12.928], [3.962, 6.274, 6.194], [1.108, 8.76, 8.304], [2.589, 8.023, 10.32], [6.443, 4.4, 7.687], [5.823, 9.786, 6.738], [7.312, 9.922, 6.149], [7.19, 0.282, 10.48], [1.628, 7.661, 5.968], [6.553, 5.323, 12.938], [6.778, 1.709, 11.112], [0.986, 2.712, 8.795], [5.941, 8.342, 9.295], [6.418, 5.698, 6.695], [5.719, 9.681, 8.366], [2.43, 2.493, 12.351], [7.966, 4.358, 16.081], [4.353, 1.982, 8.374], [0.433, 1.247, 6.312], [5.031, 0.62, 6.264], [8.786, 10.09, 6.702], [2.57, 8.847, 11.713], [5.347, 8.429, 10.769], [3.771, 8.358, 12.702], [1.553, 7.498, 9.206], [9.752, 8.802, 6.439], [9.444, 0.815, 5.85], [1.853, 4.984, 5.873], [2.595, 4.012, 11.732], [0.108, 5.148, 10.469], [5.349, 8.24, 12.356], [2.726, 10.442, 11.412], [0.501, 0.731, 12.508], [6.808, 0.262, 13.762], [5.404, 2.385, 10.613], [0.121, 3.906, 9.443], [8.699, 10.322, 8.317], [7.556, 8.32, 9.529], [6.649, 4.893, 11.364], [7.937, 5.574, 13.708], [0.376, 6.622, 9.861], [1.393, 1.74, 10.05], [2.088, 3.343, 7.807], [1.155, 4.75, 11.616], [8.288, 9.776, 9.77], [4.499, 3.139, 9.505], [7.962, 2.755, 10.738], [6.527, 1.48, 12.715], [5.295, 6.881, 6.838], [2.525, 8.428, 16.408], [7.764, 0.581, 23.506], [7.436, 9.331, 21.692], [5.058, 5.693, 19.406], [7.372, 3.796, 17.881], [0.868, 7.659, 19.893], [10.204, 0.586, 23.455], [4.907, 9.338, 21.496], [3.588, 0.662, 16.744], [2.032, 0.618, 18.026], [1.073, 4.081, 21.981], [2.513, 4.08, 23.508], [4.954, 7.586, 23.454], [8.909, 5.831, 23.081], [0.488, 1.819, 17.453], [7.764, 4.081, 23.51], [2.186, 2.331, 21.693], [10.157, 2.492, 19.204], [7.31, 7.657, 17.847], [3.819, 4.277, 19.148], [0.777, 7.334, 15.547], [5.762, 0.594, 19.79], [2.514, 0.58, 23.507], [5.67, 2.736, 17.505], [8.368, 9.549, 18.103], [0.391, 0.59, 19.805], [7.436, 2.332, 21.694], [3.658, 5.83, 23.082], [3.659, 9.33, 23.081], [6.323, 4.083, 21.982], [10.435, 9.131, 15.025], [10.385, 5.796, 19.27], [9.882, 9.177, 19.39], [2.186, 9.331, 21.693], [2.126, 6.67, 14.405], [6.239, 7.715, 19.834], [1.197, 8.514, 12.456], [7.885, 7.055, 16.066], [6.114, 0.514, 15.196], [0.861, 4.079, 19.837], [0.603, 9.427, 17.845], [3.031, 9.612, 19.032], [4.742, 2.501, 19.326], [1.072, 0.581, 21.982], [8.91, 2.332, 23.083], [10.204, 4.086, 23.451], [10.158, 2.338, 21.497], [9.062, 4.39, 18.882], [7.764, 7.581, 23.507], [1.073, 7.581, 21.979], [8.909, 9.331, 23.082], [2.513, 7.58, 23.505], [10.157, 9.34, 21.495], [10.157, 5.84, 21.496], [4.98, 9.31, 19.369], [8.945, 7.287, 19.08], [8.46, 2.03, 18.184], [2.182, 7.891, 18.286], [2.186, 5.83, 21.693], [3.907, 5.86, 14.311], [6.323, 7.581, 21.981], [0.872, 6.471, 17.566], [6.322, 0.581, 21.981], [6.304, 3.952, 19.864], [7.436, 5.83, 21.695], [10.204, 7.586, 23.452], [3.605, 4.512, 15.647], [3.658, 2.33, 23.083], [4.908, 2.337, 21.499], [4.954, 4.085, 23.454], [4.954, 0.583, 23.453], [4.907, 5.84, 21.497], [4.664, 2.662, 15.308], [4.334, 9.466, 15.619], [9.917, 9.516, 12.866], [5.666, 8.946, 17.473], [6.481, 5.765, 17.98], [2.931, 1.784, 19.222], [10.006, 5.898, 15.19], [3.51, 4.944, 12.598], [9.195, 0.386, 16.434], [4.823, 7.628, 15.21], [3.856, 7.214, 18.975], [3.566, 0.036, 14.32], [5.652, 4.435, 13.936]]}, "structure_after_r2SCAN": {"cell_angstrom": [10.5, 10.5, 29.0], "elements": "O Si O Si O O O Si Si Si Si O O O O O O O Si O O O O O O O O Si Si O O O Si Si Si Si O O O O O Si O Si Si O O Si O O O Si Si Si O O Si O O O O O O O O O O Si Si O O Si O O O Hf Hf O O O O Hf Hf O O Hf O O O Hf Hf O Hf O O O O O O Hf Hf Hf O Hf Hf O O O O O O O O O Hf Hf Hf O O O O Hf Hf O O O Hf O O Hf O Hf Hf O Hf O O O O Hf O O O O Nd U U O O O O O Nd O O O O", "tags": "0001110010001000011100110010001011000011000011100001111111001111101111101221112211222212211111211122221112111111111222212222221111212121221222221111111111111", "positions_angstrom": [[5.39, 8.342, 6.124], [2.246, 3.444, 6.208], [2.34, 6.485, 8.192], [8.381, 5.884, 15.18], [9.075, 5.194, 10.939], [6.126, 9.422, 13.195], [1.194, 2.421, 5.49], [0.856, 8.887, 6.706], [7.832, 4.359, 10.371], [4.861, 2.137, 6.822], [2.404, 6.354, 6.563], [0.125, 1.775, 7.815], [9.556, 9.658, 10.728], [1.341, 10.381, 6.269], [5.27, 7.155, 8.44], [6.27, 3.005, 6.834], [5.158, 4.375, 8.683], [3.226, 3.799, 10.239], [1.766, 1.268, 11.549], [5.683, 6.796, 12.848], [3.773, 2.955, 5.915], [7.704, 4.504, 8.718], [8.354, 0.315, 14.08], [8.759, 8.218, 12.923], [3.962, 6.274, 6.194], [1.108, 8.76, 8.304], [2.559, 8.028, 10.344], [6.443, 4.4, 7.687], [5.823, 9.786, 6.738], [7.312, 9.922, 6.149], [7.218, 0.289, 10.486], [1.628, 7.661, 5.968], [6.521, 5.366, 12.9], [6.782, 1.724, 11.084], [0.986, 2.712, 8.795], [5.941, 8.342, 9.295], [6.418, 5.698, 6.695], [5.719, 9.681, 8.366], [2.46, 2.52, 12.341], [7.907, 4.565, 16.021], [4.353, 1.982, 8.374], [0.433, 1.247, 6.312], [5.031, 0.62, 6.264], [8.786, 10.09, 6.702], [2.529, 8.871, 11.723], [5.344, 8.481, 10.769], [3.742, 8.383, 12.697], [1.553, 7.498, 9.206], [9.752, 8.802, 6.439], [9.444, 0.815, 5.85], [1.853, 4.984, 5.873], [2.599, 4.045, 11.728], [0.101, 5.152, 10.461], [5.32, 8.286, 12.353], [2.711, 10.457, 11.412], [0.481, 0.825, 12.474], [6.77, 0.33, 13.754], [5.408, 2.39, 10.59], [0.121, 3.906, 9.443], [8.699, 10.322, 8.317], [7.552, 8.316, 9.535], [6.63, 4.916, 11.336], [7.906, 5.695, 13.637], [0.367, 6.622, 9.843], [1.431, 1.755, 10.039], [2.088, 3.343, 7.807], [1.148, 4.759, 11.61], [8.29, 9.769, 9.76], [4.493, 3.146, 9.496], [7.969, 2.773, 10.739], [6.509, 1.512, 12.68], [5.295, 6.881, 6.838], [2.441, 8.64, 16.301], [7.63, 0.85, 23.383], [7.302, 9.6, 21.57], [4.948, 5.961, 19.28], [7.279, 4.014, 17.798], [0.742, 7.93, 19.771], [10.071, 0.855, 23.332], [4.774, 9.606, 21.373], [3.501, 0.873, 16.582], [1.963, 0.877, 17.874], [0.94, 4.35, 21.858], [2.379, 4.349, 23.385], [4.82, 7.854, 23.332], [8.776, 6.1, 22.958], [0.397, 2.041, 17.302], [7.63, 4.35, 23.387], [2.053, 2.6, 21.57], [10.077, 2.739, 19.064], [7.22, 7.878, 17.722], [3.718, 4.543, 19.035], [0.744, 7.452, 15.447], [5.646, 0.852, 19.674], [2.38, 0.849, 23.384], [5.58, 2.938, 17.394], [8.276, 9.776, 17.949], [0.293, 0.844, 19.682], [7.302, 2.601, 21.571], [3.525, 6.099, 22.959], [3.526, 9.598, 22.958], [6.19, 4.351, 21.86], [10.406, 9.276, 14.948], [10.267, 6.041, 19.163], [9.771, 9.43, 19.268], [2.052, 9.6, 21.57], [2.114, 6.734, 14.382], [6.139, 7.982, 19.708], [1.162, 8.564, 12.498], [7.865, 7.248, 15.969], [6.044, 0.638, 15.158], [0.755, 4.342, 19.717], [0.488, 9.7, 17.718], [2.924, 9.881, 18.917], [4.624, 2.767, 19.21], [0.939, 0.85, 21.859], [8.776, 2.6, 22.96], [10.071, 4.355, 23.329], [10.025, 2.607, 21.374], [8.95, 4.632, 18.794], [7.631, 7.85, 23.384], [0.94, 7.85, 21.856], [8.775, 9.6, 22.959], [2.38, 7.848, 23.382], [10.024, 9.609, 21.373], [10.024, 6.109, 21.373], [4.869, 9.572, 19.259], [8.832, 7.532, 18.963], [8.39, 2.263, 18.058], [2.074, 8.156, 18.187], [2.052, 6.098, 21.57], [3.888, 5.934, 14.315], [6.19, 7.85, 21.858], [0.786, 6.71, 17.47], [6.189, 0.849, 21.858], [6.197, 4.212, 19.742], [7.303, 6.099, 21.572], [10.071, 7.855, 23.329], [3.584, 4.612, 15.648], [3.525, 2.599, 22.96], [4.775, 2.606, 21.376], [4.82, 4.354, 23.331], [4.821, 0.852, 23.33], [4.774, 6.109, 21.375], [4.65, 2.754, 15.254], [4.278, 9.597, 15.528], [9.882, 9.617, 12.835], [5.552, 9.181, 17.354], [6.372, 6.011, 17.854], [2.812, 2.069, 19.062], [9.971, 6.025, 15.102], [3.489, 4.982, 12.614], [9.221, 0.565, 16.353], [4.757, 7.724, 15.204], [3.737, 7.491, 18.9], [3.529, 0.121, 14.192], [5.653, 4.464, 13.909]]}, "notes_on_the_results": {"known_limit": "Where our DFT code holds a lanthanide's 4f shell in the core, it uses pslibrary's PAW files with an added f projector. That projector was set by agreement with VASP, so a repeat in VASP isn't wholly independent. "}, "run_times": ["melt and quench of 2 cells with the learned potential PET-MAD, 64 runs (157 atoms): 1,991 to 5,179 s each on 4 vCPUs (AMD EPYC, Intel Xeon).", "r²SCAN relaxation in our DFT code, 126 runs (157 atoms): 367 to 2,082 s each on 16 vCPUs (AMD EPYC, Intel Xeon).", "HSE06 single point in our DFT code, 4 runs (157 atoms): 545 to 947 s each on 16 vCPUs (AMD EPYC)."]}